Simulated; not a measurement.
{"formula": "CaCu3Ru4O12", "space_group": "Im-3", "property": "magnetocrystalline anisotropy and orbital moments", "method": {"name": "r²SCAN with spin–orbit coupling, by second variation with a local stand-in for r²SCAN's exchange–correlation kernel in the spins' response", "program": "dft", "known_error": "On 20 ferromagnetic metals in our tests, given their measured structures and orders, it had the measured easy direction for 15 and the anisotropy constant within a factor of two for 10, but another order can reverse its sign."}, "notes": ["These values belong to the calculated collinear order, which may well not be the real one, and another order would have others.", "The finest k-mesh has 216 points, with 118 empty bands and a smearing of 0.1 eV.", "The remaining notes are on the crystal's structure and ground state.", "r²SCAN binds monovalent Cu in oxides too weakly against divalent Cu and the metal, by about 0.1 eV for each Cu atom in our test against measurement. So it makes Cu₂O unstable against CuO and Cu, though the real one is stable.", "Without a U, r²SCAN can turn an insulating oxide or halide with moments into a metal.", "r²SCAN can give a metal moments that are too large, or that the real one lacks, and can choose the wrong order."], "caution": "The crystal's structure or ground state is in some doubt; see the notes after the results.", "structure": {"cell": {"a": 7.411}, "sites": [["Ca", "2a", 0, 0, 0], ["Cu", "6b", 0, 0.5, 0.5], ["Ru", "8c", 0.25, 0.25, 0.25], ["O", "24g", 0, 0.1724, 0.3082]], "relaxed_in": "r²SCAN", "starting_structure": "a measured one from the Crystallography Open Database"}, "values": {"anisotropy_constant_MJ_per_m3": null}, "ground_state": {"method": "r²SCAN", "program": "dft", "energy_above_hull_meV_per_atom": 5, "magnetic_order": "ferrimagnetic"}, "notes_on_the_results": {"notes": ["None of the figures below is given as a value, since it is an oxide or a halide that comes out as a metal, which is often false and then spoils the anisotropy.", "Spin–orbit coupling is added to the collinear state by second variation. In r²SCAN the spin moments within atomic spheres are Cu −0.40, Ru 0.94, O 0.10 μB. The net spin moment gives μ₀M = 0.29 T.", "Orbital moments within atomic spheres, in second variation, with the spins along a, and positive where parallel to the atom's spin: Cu 0.023; Ru 0.041; O 0.005 μB.", "The remaining notes are on the crystal's structure and ground state.", "The ground state leaves out spin–orbit coupling, which is strong on Ru, and can change or remove the moments, and with them the order and any gap."]}, "run_times": {"this_property": ["r²SCAN single point with force-theorem magnetic anisotropy (20 atoms, 6×6×6 k-mesh, spin-polarised): 28 s on 16 vCPUs (AMD EPYC)."]}}